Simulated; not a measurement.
{"formula": "Ba5Ru2O9Br2", "space_group": "P6_3/mmc", "property": "magnetic ground state among collinear orders", "method": {"name": "r²SCAN", "program": "dft", "known_error": "On insulators without a U in our tests, it told rightly whether a magnet has a net moment or is an antiferromagnet in 124 of 135, missed measured ordered moments by 0.4 μB on average, and gave an order to 9 of 22 that really have none. Its competing phases and elements may have used any of our builds. Put on one zero, their energies agreed within 0.13 meV per atom in nine of ten, but about one magnetic run in fifty ended in another state."}, "notes": ["The moments are spins alone, and a site's is that within a sphere whose radius is about 0.4 of its atom's shortest bond. That holds only a third to three quarters of a 4d or 5d ion's spin.", "A label such as O2 counts that element's sites, in the structure's order."], "caution": "Some of these results are doubtful; see the notes after them.", "values": {"magnetic_order": "antiferromagnetic", "kind_of_order_is_decided_in_this_method": true, "net_moment_μB_per_formula_unit": 0.0, "site_moments_μB": {"Ru": [1.42, -1.42], "O2": [0.21, -0.21]}, "list_of_orders_from_another_structure_or_filling": [{"order": "the ground state's order (spins opposed in all of the Ru–Ru pairs at 2.52 Å, 2/3 at 5.86 Å and none at 10.25 Å)", "energy_meV_per_magnetic_atom": -144}, {"order": "spins opposed in all of the Ru–Ru pairs at 2.52 Å, 2/3 at 5.86 Å and all at 10.25 Å", "energy_meV_per_magnetic_atom": -144}, {"order": "spins opposed in all of the Ru–Ru pairs at 2.52 Å, none at 5.86 Å and all at 10.25 Å", "energy_meV_per_magnetic_atom": -133}, {"order": "spins opposed in all of the Ru–Ru pairs at 2.52 Å, none at 5.86 Å and none at 10.25 Å", "energy_meV_per_magnetic_atom": -133}, {"order": "parallel spins (1.0 μB on Ru)", "energy_meV_per_magnetic_atom": 0}]}, "structure": {"cell": {"a": 5.847, "c": 25.781}, "sites": [["Ba", "2c", "1/3", "2/3", 0.25], ["Ba", "4f", "1/3", "2/3", 0.0873], ["Ba", "4f", "1/3", "2/3", 0.6735], ["Ru", "4e", 0, 0, 0.1955], ["O", "6h", 0.8493, 0.6986, 0.25], ["O", "12k", 0.1598, 0.3196, 0.1588], ["Br", "4f", "1/3", "2/3", 0.546]], "relaxed_in": "r²SCAN", "starting_structure": "a calculated one from the Materials Project"}, "ground_state": {"method": "r²SCAN", "program": "dft", "energy_above_hull_meV_per_atom": 0}, "notes_on_the_results": {"notes": ["By their coarse meshes of k-points, the list's energies can be several meV off.", "Spins are opposed in all of the Ru–Ru pairs at 2.81 Å. The spins form (102) layers 1.0 to 3.7 Å apart, two up and two down.", "This is the lowest state found from 11 collinear starts. The list's distances and energies, per Ru, are from rougher runs with fewer k-points, on the structure to which parallel spins first relaxed. With the two compared states relaxed and with the full k-points, this state lies 23 meV per Ru below parallel spins. The list leaves out further states, from −67 up.", "Parallel spins gain 281 meV per Ru when they are relaxed from the opposed order's symmetrised structure, with the net moment held at 12 μB in the primitive cell, instead of the 8.0 that they had reached freely. That shifts atoms by up to 0.14 Å, and the gain includes any tilts or other moves that come with it. The comparison of the orders is with that state.", "The list is from before parallel spins gained 281 meV per Ru, so its differences hold much of that gain, and aren't couplings of the spins.", "Without a U, the gap in r²SCAN of a compound with moments on an open d shell can be several times too narrow.", "The ground state leaves out spin–orbit coupling, which is strong on Ru, and can change or remove the moments, and with them the order and any gap."]}}